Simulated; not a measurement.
{"formula": "Sr4InGa", "space_group": "P-1", "property": "magnetic ground state among collinear orders", "method": {"name": "r²SCAN", "program": "dft", "known_error": "On metals with no moment on V to Ni or in an f shell in our tests, it told rightly whether a magnet has a net moment or is an antiferromagnet in 4 of 7, gave moments to 7 of 18 that have no magnetic order, and made weak magnets' moments several times too large. Its competing phases and elements may have used any of our builds. Put on one zero, their energies agreed within 0.13 meV per atom in nine of ten, but about one magnetic run in fifty ended in another state."}, "notes": ["The moments are spins alone, and a site's is that within a sphere whose radius is about 0.4 of its atom's shortest bond.", "A label such as Sr1 counts that element's sites, in the structure's order.", "The polarisation is averaged over about 0.1 eV, and is negative since it favours the spin of the negative moments."], "caution": "Some of these results are doubtful; see the notes after them.", "structure": {"cell": {"a": 6.999, "b": 8.758, "c": 9.35, "alpha": 113.95, "beta": 102.38, "gamma": 101.97}, "sites": [["Sr", "2i", 0.0354, 0.3537, 0.2533], ["Sr", "2i", 0.1972, 0.8659, 0.3196], ["Sr", "2i", 0.3869, 0.3946, 0.6725], ["Sr", "2i", 0.4032, 0.1735, 0.9496], ["In", "2i", 0.4024, 0.7773, 0.6438], ["Ga", "2i", 0.1784, 0.49, 0.9954]], "relaxed_in": "r²SCAN", "starting_structure": "a calculated one from the Alexandria database"}, "values": {"magnetic_order": "ferrimagnetic", "kind_of_order_is_decided_in_this_method": true, "net_moment_μB_per_formula_unit": 0.01, "magnetisation_T": 0.001, "site_moments_μB": {"Sr1": -0.03, "In": 0.11}, "spin_polarisation_at_fermi_level_percent": -77, "list_of_orders": [{"order": "parallel spins (0.3 μB on In and 0.2 μB on Ga)", "energy_meV_per_magnetic_atom": 0}, {"order": "spins opposed in half of the Ga–Ga pairs at 3.58 Å, half of the In–In pairs at 5.50 Å and none of the Ga–In pairs at 5.64 Å (0.2 μB on In and 0.1 μB on Ga)", "energy_meV_per_magnetic_atom": 22}, {"order": "spins opposed in none of the Ga–Ga pairs at 3.58 Å, none of the In–In pairs at 5.50 Å and all of the Ga–In pairs at 5.64 Å (0.2 μB on Ga)", "energy_meV_per_magnetic_atom": 25}, {"order": "spins opposed in all of the Ga–Ga pairs at 3.58 Å, all of the In–In pairs at 5.50 Å and none of the Ga–In pairs at 5.64 Å (0.2 μB on Ga)", "energy_meV_per_magnetic_atom": 32}]}, "ground_state": {"method": "r²SCAN", "program": "dft", "energy_above_hull_meV_per_atom": 47}, "notes_on_the_results": {"notes": ["By their coarse meshes of k-points, the list's energies can be several meV off.", "The crystal's relaxation began in space group C2/c with 12 atoms in the primitive cell, and didn't keep that symmetry.", "The sites' moments are largely cancelled by an opposed spin that is spread over the other atoms and between them. DFT often gives a metal weak moments that the real one lacks, so this one's may not be real.", "This is the lowest state found from 21 collinear starts. The list's distances and energies, per In, are from rougher runs with fewer k-points, on the structure relaxed from parallel spins. The list leaves out further states, from +33 up."]}}